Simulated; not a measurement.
{"formula": "CaPtAl9", "space_group": "P6_3/mmc", "property": "electric field gradients and quadrupole couplings", "method": {"name": "r²SCAN", "program": "dft", "known_error": "These runs use's own PAW data, which differ from the ground state's."}, "notes": ["The gradients are for atoms at rest. Vzz is the tensor's principal value of largest size. A coupling is the size of eQVzz/h, for the isotope's tabulated quadrupole moment Q (Stone, IAEA, INDC(NDS)-0833, 2021). A site's number counts its element's sites in the structure's order.", "Spin–orbit coupling is left out, which can move the gradients at and beside Pt. In our tests it moved some heavy elements' by next to nothing, and Bi's in Bi₂Se₃ by over half.", "We haven't compared a gradient at Pt with measurement, so the known error doesn't cover it."], "caution": "Some of these results are doubtful; see the notes after them.", "values": {"sites": {"Ca": {"Vzz_1e21_V_per_m2": -0.96, "asymmetry": 0.0, "isotope": "43Ca", "quadrupole_coupling_size_MHz": 0.947, "highest_NQR_line_MHz": 0.203}, "Pt": {"Vzz_1e21_V_per_m2": -6.72, "asymmetry": 0.0, "Vzz_axis": "along c"}, "Al1": {"Vzz_1e21_V_per_m2": 2.39, "asymmetry": 0.18, "isotope": "27Al", "quadrupole_coupling_size_MHz": 8.48, "highest_NQR_line_MHz": 2.53}, "Al2": {"Vzz_1e21_V_per_m2": 1.12, "asymmetry": 0.5, "isotope": "27Al", "quadrupole_coupling_size_MHz": 3.96, "highest_NQR_line_MHz": 1.14}}}, "structure": {"cell": {"a": 7.586, "c": 8.123}, "sites": [["Ca", "2b", 0, 0, 0.25], ["Pt", "2c", "1/3", "2/3", 0.25], ["Al", "6h", 0.5284, 0.0568, 0.25], ["Al", "12k", 0.2067, 0.4134, 0.0094]], "relaxed_in": "r²SCAN", "starting_structure": "a guess, made by putting other elements into another crystal's structure, and relaxing or resizing it with learned potentials"}, "ground_state": {"method": "r²SCAN", "program": "dft", "energy_above_hull_meV_per_atom": 49, "magnetic_order": "none"}, "notes_on_the_results": {"notes": ["At Pt, a coarser mesh of k-points changes the gradient by 11%.", "By Löwdin's projections in the DFT code, Pt's d orbitals hold 8.99 electrons, and dxy + dx²−y² − (dxz + dyz)/2 − dz² is +0.04, with z along the axis of Vzz. These counts move charge from anions to cations, so they compare only between sites with like neighbours, and to about 0.03 electron. A positive imbalance makes Vzz more positive, but uneven p orbitals, which aren't counted, often outweigh it.", "The gradient at Pt is what is left of large parts that cancel.", "At Ca, Al1 and Al2, a coarser mesh of k-points may change the gradient by up to a quarter, or by 0.04 × 10²¹ V/m² where it is small."]}, "run_times": {"this_property": ["r²SCAN single point with electric field gradients (22 atoms, 648 k-points): 88 s on 4 vCPUs (Intel Xeon).", "r²SCAN single point with electric field gradients on a coarser k-mesh as a check (22 atoms, 294 k-points): 30 s on 4 vCPUs (Intel Xeon).", "r²SCAN single point (22 atoms, 294 k-points): 9 s on 16 vCPUs (AMD EPYC).", "Together these used 10 vCPU-minutes."]}}